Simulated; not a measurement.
{"stack_from_the_bottom_up": "W(110) | 1 atomic plane of TiN(001) | W(110)", "subject": "The electrical resistance and the adhesion of a thin crystalline layer between two conductors, as at the floor of a via in a chip's wiring.", "series": ["Conductors on both sides of 1 atomic plane of TiN(001) (what changes is the conductor, and with it the match of the lattices)", "Films of TiN(001) between two crystals of W(110) (what changes is the film's thickness)"], "method": {"structure": "Plane-wave PAW r²SCAN in our DFT code, at 0 K, with a smooth cutoff centred on 510 eV and no spin–orbit coupling. The slab has 174 atoms and 107 Å², with vacuum beyond it and a dipole correction. Its crystals share one plane lattice, at which each bulk was relaxed along the normal. Each lead's outer planes keep that bulk's spacing, and the upper ones move as one block. The rest was relaxed with 8 k-points in the plane and 0.2 eV of Gaussian smearing, without spin.", "search": "The learned potentials PET-MAD-XS and PET-MAD proposed forms, in 945 relaxations and short anneals. Those varied each crystal's translation and twin, and the number of each lead's atoms at its face (by whole formula units), which come from or go to its bulk. The first, independent searches ended 0.01 and 0.10 J/m² over PET-MAD's lowest, and others went on from their forms, so a lower one may well exist. r²SCAN relaxed 7 forms, and the lowest that kept both leads' crystals whole is given. The faces, their terminations and orientation, and the repeat were chosen, and not searched. The interfaces were kept sharp, so mixing and reaction weren't tried.", "resistance": "Landauer transmission at zero bias between two semi-infinite perfect crystals, from plane-wave PAW DFT in our DFT code, in r²SCAN, PBEsol, LAK (the meta-GGA of Lebeda, Aschebrock and Kümmel) and PBEsol+SOC (with spin–orbit coupling), all on one structure. The junction's potential comes from a slab of 324 atoms, with about 15 Å or more of each crystal, k-points that span 38 Å or more, a Gaussian smearing of 0.1 eV and no search for lower electronic states. Each crystal's potential comes from a bulk run of its own. The plane waves fade out smoothly around 510 eV in r²SCAN, 480 eV in PBEsol, 570 eV in LAK and 480 eV in PBEsol+SOC. The conductance per area, G, is averaged over the electrons' energies at 300 K, with the atoms at rest, and is summed over 50 inequivalent k-points in r²SCAN, on a fixed mesh of 12×8. With G₁ and G₂ the perfect crystals' ballistic conductances, the specific resistance is 1/G − (1/G₁ + 1/G₂)/2, a formula that takes the arriving electrons' directions to be randomised. 1 fΩ m² is 10⁻¹⁵ Ω m².", "adhesion": "The work of adhesion parts two materials. A bare lead is left with a perfect, pure face, for which any atoms come from or go to its bulk, and a film stays on its other side. The stack has the same layers from both ends, so only its upper side was parted. Each half keeps the stack's plane lattice, and was shaken and relaxed by r²SCAN, with no search for reconstructions. The energies are single points with 18 k-points and 0.15 eV of smearing, extrapolated to none, each with a search for lower electronic states, which tries other magnetic orders in r²SCAN only. PBEsol and RPBE use r²SCAN's structures, scaled evenly to their own mean volume of the two leads."}, "checks_and_errors": {"resistance": "This method missed its lab check. On sharp joins of 27 pairs of elemental metals, the main method differed from the resistances measured in cold, mostly sputtered multilayers by a factor of 1.8 on average, with 16 too high, and several off by over threefold. A magnet counted by a quarter of the sum of its two spins' resistances. Without the 4 pairs that mix most in those samples the mean factor was 1.6. Where two pairs' measurements differ by over 75%, it ordered them rightly 83% of the time. Through a layer of h-BN it was many orders of magnitude under the one measurement, whose transferred sheet may not have been in clean contact. We found no usable measurement for a conducting liner, a residue or a compound's join. As a second code, SIESTA with TBtrans repeated 88 of our smaller junctions in PBEsol, on the same structures and by the same formula. Of those, 53 had a liner or residue, and 81 were drawn at random. It gave no result on 2 more. It hadn't finished 2 more. Our DFT code's whole resistance differed from SIESTA's by a median 1.9%, and by at most 17%.", "adhesion": "Works of adhesion missed our lab check, on 12 similar pairs, nearly all with Cu. Clean cells at 0 K differed from the measurements, most of which were made hot, by 99% of their size on average (10 too high).", "our_tests_of_these_stacks": "In 12 stacks, longer leads with refined k-points moved the resistance by under 4%, but by 9% through graphene. In eight, denser k-points moved the work by under 1%. Relaxing 4 Å more of each lead moved the work by up to 3%, and the resistance by up to 4% in six joins and by 5, 9 and 21% through three crystalline films. In 11 such stacks drawn at random, a search of twice the effort from another seed found a form over 0.01 J/m² lower once, by 0.08 J/m². The match matters more: Mo(001) | TiN(001) | Mo(001) had about three times the resistance and twice the adhesion with Mo[100] along TiN[110], atom for atom, as with their cube axes aligned, at 8:9 cells.", "limits": "The film has no vacancies or grain boundaries, and its atoms are at rest, so it lacks a real film's own resistivity, and its resistance needn't rise with its thickness. A real liner is often amorphous, off its formula or oxidised. A small repeat has no widely spaced misfit dislocations, and fixes the crystals' orientation and strain."}, "layers_in_r²SCAN": {"lower W": {"crystal": "bcc", "surface_cells": 15, "principal_strains_in_the_plane_percent": [1.1, -0.8], "strain_along_the_normal_percent": -0.1}, "TiN": {"crystal": "rock salt", "surface_cells": 12, "principal_strains_in_the_plane_percent": [1.7, -2.2], "height_from_its_lowest_atom_to_its_highest_A": 2.19, "mean_and_largest_distance_of_an_atom_from_its_crystal's_site_A": [1.21, 2.56], "least_angle_between_its_closest_rows_of_metal_atoms_and_those_of_the_crystal_below_deg": 8}, "upper W": {"crystal": "bcc", "surface_cells": 15, "principal_strains_in_the_plane_percent": [1.1, -0.8], "strain_along_the_normal_percent": -0.1, "least_angle_between_its_closest_rows_of_metal_atoms_and_those_of_the_crystal_below_deg": 8}, "atoms_added_to_the_lower_and_the_upper_lead's_perfect_face": [0, 0]}, "resistance": {"by_method": {"r²SCAN": {"specific_resistance_fOhm_m2": 2.05, "conductance_per_fOhm_m2": 0.303, "perfect_crystal's_ballistic_conductance_per_fOhm_m2": 0.799, "percent_of_channels_reflected": 62.1, "change_in_the_resistance_on_every_other_k_point_percent": -0.9}, "PBEsol": {"specific_resistance_fOhm_m2": 1.9, "conductance_per_fOhm_m2": 0.3304, "perfect_crystal's_ballistic_conductance_per_fOhm_m2": 0.885, "percent_of_channels_reflected": 62.7, "change_in_the_resistance_on_every_other_k_point_percent": -1.6}, "LAK": {"specific_resistance_fOhm_m2": 2.18, "conductance_per_fOhm_m2": 0.2761, "perfect_crystal's_ballistic_conductance_per_fOhm_m2": 0.695, "percent_of_channels_reflected": 60.3, "change_in_the_resistance_on_every_other_k_point_percent": 0.9}, "PBEsol+SOC": {"specific_resistance_fOhm_m2": 2.12, "conductance_per_fOhm_m2": 0.2893, "perfect_crystal's_ballistic_conductance_per_fOhm_m2": 0.749, "percent_of_channels_reflected": 61.4, "change_in_the_resistance_on_every_other_k_point_percent": -2.7}}, "range_across_methods_as_percent_of_their_mean": 13.9, "what_it_adds_to_a_via_of_10_by_10_nm_in_r²SCAN_ohm": 20.5}, "adhesion": {"TiN | upper W": {"work_of_adhesion_J_m2": {"r²SCAN": 4.21, "PBEsol": 4.56, "RPBE": 3.51}, "work_functions_of_the_parted_faces_in_r²SCAN_eV": {"lower half": 4.49, "upper half": 4.85}}}, "other_low_forms": [{"r²SCAN_energy_over_the_given_form_J_m2": 0.031, "r²SCAN_specific_resistance_fOhm_m2": 2.01}], "with_copper_for_comparison": {"Cu(111) | 1 atomic plane of TiN(001) | Cu(111)": {"specific_resistance_fOhm_m2": {"r²SCAN": 0.858, "PBEsol": 0.84, "LAK": 0.889}, "least_work_of_adhesion_J_m2": {"r²SCAN": 1.67, "PBEsol": 1.84, "RPBE": 1.1}}}, "bonds_and_charges_in_r²SCAN": {"lower W | TiN": {"spacing_of_the_two_first_layers_A": 2.4, "their_ranges_of_heights_A": [0.28, 2.19], "pairs_of_the_two_materials": {"W-N": {"shortest_A": 2.04, "within_2.59_A": {"per_nm2": 16.8, "mean_A": 2.17}}, "W-Ti": {"shortest_A": 2.69, "within_3.48_A": {"per_nm2": 38.4, "mean_A": 2.99}}}, "atoms_at_the_interface": {"lower W": {"W": {"atoms": 15, "mean_bader_charge_e": 0.07}}, "TiN": {"Ti": {"atoms": 12, "mean_bader_charge_e": 1.44}, "N": {"atoms": 12, "mean_bader_charge_e": -1.71}}}}, "TiN | upper W": {"spacing_of_the_two_first_layers_A": 2.39, "their_ranges_of_heights_A": [2.19, 0.28], "pairs_of_the_two_materials": {"N-W": {"shortest_A": 2.02, "within_2.59_A": {"per_nm2": 16.8, "mean_A": 2.15}}, "Ti-W": {"shortest_A": 2.77, "within_3.48_A": {"per_nm2": 37.4, "mean_A": 2.99}}}, "atoms_at_the_interface": {"TiN": {"Ti": {"atoms": 12, "mean_bader_charge_e": 1.44}, "N": {"atoms": 12, "mean_bader_charge_e": -1.71}}, "upper W": {"W": {"atoms": 15, "mean_bader_charge_e": 0.09}}}}, "the leads' deeper relaxed planes": {"lower W": {"W": {"atoms": 30, "mean_bader_charge_e": 0.02}}, "upper W": {"W": {"atoms": 30, "mean_bader_charge_e": 0.02}}}, "net_bader_charge_e_per_nm2": {"lower W": 1.4, "TiN": -3.1, "upper W": 1.7}}, "notes": ["The TiN is partly rebuilt, with its atoms 1.2 Å from its crystal's sites on average, and up to 2.6 Å.", "r²SCAN found moments of up to 0.5 μB in the lower half, counting the slab's far faces. The other methods' single points lost them, so those moments may be an artefact of r²SCAN."], "structure": {"about": "The relaxed slab. Its first 30 atoms and its next 30 are perfect crystal, which the lower and the upper lead continue.", "cell_A": [[8.3103, 0.0, 0.0], [3.8502, 12.8571, 0.0], [0.0, 0.0, 36.0]], "atoms_A": [["W", 9.985, 11.143, 8.738], ["W", 0.0, 0.0, 8.738], ["W", 2.175, 1.714, 8.738], ["W", 4.351, 3.429, 8.738], ["W", 6.526, 5.143, 8.738], ["W", 8.702, 6.857, 8.738], ["W", 2.567, 8.571, 8.738], ["W", 4.742, 10.286, 8.738], ["W", 6.918, 12.0, 8.738], ["W", 5.243, 0.857, 8.738], ["W", 7.418, 2.571, 8.738], ["W", 1.283, 4.286, 8.738], ["W", 3.459, 6.0, 8.738], ["W", 5.634, 7.714, 8.738], ["W", 7.81, 9.429, 8.738], ["W", 3.209, 10.714, 6.5], ["W", 5.384, 12.428, 6.5], ["W", 3.709, 1.286, 6.5], ["W", 5.885, 3.0, 6.5], ["W", 8.06, 4.714, 6.5], ["W", 1.925, 6.429, 6.5], ["W", 4.101, 8.143, 6.5], ["W", 6.276, 9.857, 6.5], ["W", 8.451, 11.571, 6.5], ["W", 6.777, 0.429, 6.5], ["W", 0.642, 2.143, 6.5], ["W", 2.817, 3.857, 6.5], ["W", 4.993, 5.571, 6.5], ["W", 7.168, 7.286, 6.5], ["W", 9.343, 9.0, 6.5], ["W", 5.484, 7.116, 26.974], ["W", 3.309, 5.401, 26.974], ["W", 1.134, 3.687, 26.974], ["W", 7.268, 1.973, 26.974], ["W", 5.093, 0.259, 26.974], ["W", 6.768, 11.401, 26.974], ["W", 4.592, 9.687, 26.974], ["W", 2.417, 7.973, 26.974], ["W", 8.552, 6.259, 26.974], ["W", 6.376, 4.544, 26.974], ["W", 4.201, 2.83, 26.974], ["W", 2.026, 1.116, 26.974], ["W", 3.7, 12.259, 26.974], ["W", 9.835, 10.544, 26.974], ["W", 7.66, 8.83, 26.974], ["W", 7.018, 6.687, 29.212], ["W", 4.843, 4.973, 29.212], ["W", 2.667, 3.259, 29.212], ["W", 0.492, 1.544, 29.212], ["W", 10.477, 12.687, 29.212], ["W", 8.301, 10.973, 29.212], ["W", 6.126, 9.259, 29.212], ["W", 3.951, 7.544, 29.212], ["W", 1.775, 5.83, 29.212], ["W", 7.91, 4.116, 29.212], ["W", 5.735, 2.401, 29.212], ["W", 3.559, 0.687, 29.212], ["W", 5.234, 11.83, 29.212], ["W", 3.059, 10.116, 29.212], ["W", 9.194, 8.401, 29.212], ["W", 5.514, 12.478, 15.454], ["W", 3.802, 1.38, 15.301], ["W", 5.854, 3.039, 15.455], ["W", 7.991, 4.669, 15.452], ["W", 10.134, 6.291, 15.405], ["W", 4.005, 8.13, 15.399], ["W", 6.268, 9.739, 15.582], ["W", 8.532, 11.594, 15.515], ["W", 6.836, 0.525, 15.383], ["W", 0.663, 2.128, 15.478], ["W", 2.749, 3.78, 15.384], ["W", 4.832, 5.604, 15.539], ["W", 7.063, 7.177, 15.438], ["W", 9.307, 8.84, 15.552], ["W", 3.261, 10.741, 15.549], ["W", 6.935, 11.981, 13.239], ["W", 5.264, 0.852, 13.185], ["W", 7.422, 2.583, 13.197], ["W", 9.573, 4.274, 13.191], ["W", 3.443, 6.0, 13.206], ["W", 5.622, 7.711, 13.219], ["W", 7.812, 9.431, 13.265], ["W", 9.997, 11.119, 13.256], ["W", 3.865, 12.839, 13.228], ["W", 2.171, 1.709, 13.184], ["W", 4.356, 3.462, 13.19], ["W", 6.496, 5.141, 13.205], ["W", 8.671, 6.851, 13.2], ["W", 10.857, 8.566, 13.226], ["W", 4.755, 10.28, 13.255], ["W", 8.46, 11.564, 10.984], ["W", 6.79, 0.42, 10.977], ["W", 0.636, 2.138, 10.972], ["W", 2.812, 3.859, 10.974], ["W", 4.987, 5.581, 10.972], ["W", 7.165, 7.296, 10.991], ["W", 9.343, 9.003, 10.985], ["W", 3.215, 10.709, 10.991], ["W", 5.393, 12.419, 10.982], ["W", 3.712, 1.283, 10.977], ["W", 5.884, 2.998, 10.972], ["W", 8.05, 4.718, 10.968], ["W", 10.229, 6.435, 10.983], ["W", 4.103, 8.15, 10.989], ["W", 6.279, 9.86, 10.99], ["Ti", 5.204, 0.587, 17.81], ["Ti", 9.841, 10.311, 17.98], ["Ti", 4.59, 9.41, 18.0], ["Ti", 6.804, 5.502, 17.767], ["Ti", 1.313, 4.405, 17.785], ["Ti", 2.348, 1.592, 17.684], ["Ti", 6.688, 11.429, 18.037], ["Ti", 7.419, 8.539, 17.949], ["Ti", 2.679, 7.214, 17.784], ["Ti", 4.308, 3.774, 17.755], ["Ti", 7.331, 2.632, 17.686], ["Ti", 3.752, 12.494, 17.905], ["N", 1.697, 0.238, 18.949], ["N", 2.803, 9.117, 16.85], ["N", 5.756, 7.899, 18.92], ["N", 6.152, 3.919, 18.876], ["N", 6.997, 1.109, 18.905], ["N", 3.424, 0.002, 16.761], ["N", 8.058, 10.094, 16.847], ["N", 8.442, 5.702, 18.922], ["N", 3.02, 5.289, 16.898], ["N", 3.987, 2.054, 18.864], ["N", 10.267, 11.947, 16.84], ["N", 4.964, 11.065, 16.863], ["W", 9.274, 8.481, 20.243], ["W", 7.11, 6.824, 20.239], ["W", 4.944, 4.993, 20.285], ["W", 2.717, 3.352, 20.156], ["W", 8.782, 1.641, 20.122], ["W", 10.426, 12.583, 20.347], ["W", 8.304, 10.983, 20.279], ["W", 6.198, 9.373, 20.37], ["W", 4.095, 7.531, 20.189], ["W", 10.059, 5.919, 20.235], ["W", 7.872, 4.135, 20.221], ["W", 5.694, 2.346, 20.183], ["W", 3.436, 0.631, 20.267], ["W", 5.153, 11.746, 20.406], ["W", 3.085, 10.088, 20.266], ["W", 2.434, 7.968, 22.498], ["W", 8.578, 6.257, 22.494], ["W", 6.392, 4.556, 22.472], ["W", 4.197, 2.838, 22.459], ["W", 2.011, 1.141, 22.475], ["W", 3.688, 12.281, 22.514], ["W", 9.834, 10.527, 22.523], ["W", 7.678, 8.826, 22.519], ["W", 5.497, 7.126, 22.508], ["W", 3.328, 5.41, 22.481], ["W", 1.142, 3.693, 22.45], ["W", 7.269, 1.986, 22.469], ["W", 5.082, 0.275, 22.498], ["W", 6.775, 11.416, 22.545], ["W", 4.583, 9.662, 22.536], ["W", 3.95, 7.536, 24.737], ["W", 1.779, 5.824, 24.721], ["W", 7.912, 4.115, 24.722], ["W", 5.73, 2.414, 24.716], ["W", 3.552, 0.702, 24.734], ["W", 5.233, 11.837, 24.738], ["W", 3.059, 10.121, 24.737], ["W", 9.203, 8.393, 24.739], ["W", 7.021, 6.679, 24.73], ["W", 4.836, 4.97, 24.723], ["W", 2.662, 3.26, 24.718], ["W", 0.485, 1.555, 24.73], ["W", 10.466, 12.696, 24.738], ["W", 8.306, 10.974, 24.742], ["W", 6.131, 9.258, 24.744]]}, "run_times": ["r²SCAN relaxation of a bulk crystal, in our DFT code, 2 runs (1 to 2 atoms): 4 to 6 s each on 8 vCPUs (AMD EPYC).", "r²SCAN relaxation of the bulk crystals on their common plane lattice, in our DFT code (2 atoms): 85 s on 16 vCPUs (AMD EPYC).", "search for the stack's forms with the learned potentials PET-MAD-XS and PET-MAD, 4 runs (174 atoms): 920 to 2,787 s each on 16 vCPUs (AMD EPYC).", "r²SCAN relaxation of the stack, in our DFT code, 7 runs (173 to 174 atoms): 597 to 1,552 s each on 32 vCPUs (AMD EPYC, Intel Xeon).", "r²SCAN single point of a strained bulk crystal, in our DFT code (1 atoms): 53 s on 16 vCPUs (Intel Xeon).", "r²SCAN single point, in our DFT code, 4 runs (99 to 174 atoms): 101 to 170 s each on one H100.", "r²SCAN relaxation of one of the parted halves, in our DFT code, 2 runs (75 to 99 atoms): 321 to 974 s each on 16 vCPUs (AMD EPYC, Intel Xeon).", "r²SCAN single point, in our DFT code, in which at least one calculation stopped for want of memory: 1,543 s on 16 vCPUs (Intel Xeon).", "r²SCAN relaxation of one of the parted halves, in our DFT code (99 atoms): 40 s on one H100.", "PBEsol relaxation of a bulk crystal, in our DFT code (1 atoms): 8 s on 16 vCPUs (AMD EPYC).", "PBEsol single point, in our DFT code, 3 runs (75 to 174 atoms): 26 to 55 s each on one H100.", "RPBE relaxation of a bulk crystal, in our DFT code (1 atoms): 7 s on 16 vCPUs (AMD EPYC).", "RPBE single point, in our DFT code, 2 runs (99 to 174 atoms): 59 to 66 s each on one H100.", "r²SCAN single point, in our DFT code (75 atoms): 1,791 s on 16 vCPUs (AMD EPYC).", "PBEsol single point, in our DFT code, in which at least one calculation stopped for want of memory: 1,547 s on 16 vCPUs (Intel Xeon).", "RPBE single point, in our DFT code (75 atoms): 2,131 s on 16 vCPUs (Intel Xeon).", "r²SCAN transmission in our DFT code, 2 runs (324 atoms): 221 to 243 s each on one H100.", "PBEsol transmission in our DFT code (324 atoms): 196 s on one H100.", "LAK transmission in our DFT code (324 atoms): 270 s on one H100.", "transmission in our DFT code, with no result as it ran out of memory: 177 s on one H100.", "PBEsol+SOC transmission in our DFT code, in which at least one calculation stopped for want of memory: 5 s on 32 vCPUs (Intel Xeon).", "PBEsol+SOC transmission in our DFT code (324 atoms): 1,828 s on one H100."]}